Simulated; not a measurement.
{"formula": "Li7NbO6", "space_group": "R3", "property": "point defect", "of": {"defect": "V on Li's site", "site": ["Li", "9b", 0.0065, 0.3886, 0.4619]}, "method": {"name": "HSE06 supercell at one k-point, with the atoms held where r²SCAN left them after a search in PBEsol, and corrected for its size", "program": "VASP 6.6.1, with our DFT code for the band gap and the permittivities, and pydefect 0.10.1 for the correction", "known_error": "Twelve levels of V to Ni in five semiconductors, none an oxide or halide, lay 0.2 eV too near the valence band on average and up to 0.75."}, "notes": ["Only the nearest neighbours are listed, so longer bonds may be left out.", "The remaining notes are on the crystal's structure and ground state.", "In a wide-gap oxide of Ti, V, Nb, Ta, Mo or W, the gap in r²SCAN is typically 0 to 15% below the measured edge of absorption, by our tests."], "caution": "Some of these results are doubtful; see the notes after them.", "structure": {"cell": {"a": 5.516, "c": 14.576}, "sites": [["Li", "3a", 0, 0, 0], ["Li", "9b", 0.0065, 0.3886, 0.4619], ["Li", "9b", 0.0151, 0.7278, 0.5645], ["Nb", "3a", 0, 0, 0.3477], ["O", "9b", 0.0486, 0.6771, 0.095], ["O", "9b", 0.0549, 0.3531, 0.932]], "relaxed_in": "r²SCAN", "starting_structure": "a calculated one from the Materials Project"}, "values": {"host_band_gap_eV": 5.36, "stable_charges": [4, 3, 2, 1, 0, -1], "further_charges_may_be_stable": true, "transition_levels": [{"charges": "+4/+3", "above_valence_band_eV": 1.47, "below_conduction_band_eV": 3.89}, {"charges": "+3/+2", "above_valence_band_eV": 2.29, "below_conduction_band_eV": 3.07}, {"charges": "+2/+1", "above_valence_band_eV": 3.53, "below_conduction_band_eV": 1.83}, {"charges": "+1/0", "above_valence_band_eV": 4.08, "below_conduction_band_eV": 1.28}, {"charges": "0/-1", "above_valence_band_eV": 4.77, "below_conduction_band_eV": 0.59}]}, "ground_state": {"method": "r²SCAN", "program": "our DFT code", "energy_above_hull_meV_per_atom": 39, "magnetic_order": "none"}, "notes_on_the_results": {"notes": ["The perfect crystal gains by a distortion that a defect or a carrier set off in another calculation, so it is probably unstable at 0 K, and these numbers are for the undistorted form.", "Charges from +4 to −2 were calculated, in a supercell of 84 atoms whose images lie 9.7 Å apart. There, at one mean-value k-point, away from Γ, VASP relaxed 42 defect structures with PBEsol, and then, with r²SCAN, the best at each charge that the defect held. A relaxation stops, often at its first step in the second functional, once it is predicted to gain under 4 meV more in the first or 8 meV in the second, and that gain is counted. One that runs out of steps may have up to 50 meV left. The size correction (after Kumagai and Oba) uses a static permittivity of 12.5 to 15.8 by axis. Of two sites it is on the one that is lowest at a charge of +4, by 0.74 eV in PBEsol. Its other charges were started only there, and on another site its levels may differ.", "VASP then ran HSE06 on seven of the defect's structures and on the perfect cell, with the atoms held. Those are the states that were stable in r²SCAN or might become so, with any other spin that lay lowest in PBEsol but that neither of the two could hold, and the hybrid hasn't tested any other charge. The valence-band top is the perfect cell's highest level, moved by r²SCAN's step from its k-point to the true top, and the gap of 5.4 eV is HSE06's by our DFT code.", "As the Fermi level rises through the gap, the defect's charge goes from +4 to +3, then +2, then +1, then 0, then −1. (+4/+3) lies 1.47 eV above the valence-band top and 3.89 eV below the conduction-band bottom. (+3/+2) lies 2.29 eV above the valence-band top and 3.07 eV below the conduction-band bottom. (+2/+1) lies 3.53 eV above the valence-band top and 1.83 eV below the conduction-band bottom. (+1/0) lies 4.08 eV above the valence-band top and 1.28 eV below the conduction-band bottom. (0/−1) lies 4.77 eV above the valence-band top and 0.59 eV below the conduction-band bottom.", "Counting from the valence-band top, the study from r²SCAN's energies, in the same gap, has (+4/+3) at 1.87 eV; (+3/+2) at 2.44 eV; (+2/+1) at 3.53 eV; (+1/0) at 4.16 eV; (0/−1) at 4.83 eV.", "At a charge of +4, it has 4 O at 1.72 Å, where Li had 4 O at 1.86 to 2.00 Å, and 2 Li atoms have moved 0.8 to 1.1 Å away from the defect's site. At a charge of +3, with one unpaired electron and 89% of the atoms' spin on one V, it has 4 O at 1.76 to 1.85 Å, where Li had 4 O at 1.86 to 2.00 Å, and one Li atom has moved 1.1 Å away from the defect's site. At a charge of +2, with two unpaired electrons and 92% of the atoms' spin on one V, it has 4 O at 1.84 to 1.94 Å, where Li had 4 O at 1.86 to 2.00 Å. At a charge of +1, with one unpaired electron and 70% of the atoms' spin on one V, it has 4 O at 1.89 to 2.05 Å, where Li had 4 O at 1.86 to 2.00 Å, and lies 0.3 Å off the site. At a charge of 0, with two unpaired electrons and 77% of the atoms' spin on one V, it has 5 O at 1.94 to 2.29 Å, where Li had 4 O at 1.86 to 2.00 Å, and lies 0.4 Å off the site.", "At a charge of −2 the run of a structure that isn't among the stable ones in r²SCAN didn't finish soundly, and is left out.", "At a charge of +4, HSE06 leaves a force of 0.8 eV/Å, net of any in the perfect cell, on an atom, so that state might gain up to some tenths of an eV by relaxing.", "It didn't settle on every site, so a lower one may have been missed. Where V has a partly filled d or f shell, its levels are less sure, since its structures and spins come from semilocal functionals, and a hybrid too can misplace such a shell.", "In r²SCAN another spin lay about as low at a charge of +1. The hybrid may not have been run with that spin, so such a charge may be more stable than it seems here.", "In the study in r²SCAN, the last electron at a charge of −1 is bound hardly more deeply, if at all, than one that traps itself in the perfect crystal, which gains 0.83 eV with its self-interaction avoided. So it may belong or pass to the host, and that charge may not be stable. In such a compound of Nb, HSE06's gap may be too wide as well as too narrow, and the levels' depths err with it."]}, "run_times": {"this_property": ["Our DFT code, r²SCAN single point (14 atoms, 4×4×4 k-mesh): 5 s on 4 vCPUs (Intel Xeon Platinum 8124M).", "Our DFT code, HSE06 single point with band energies (14 atoms, 50 k-points, bands at 4 k-points): 50 s on 16 vCPUs (Intel Xeon).", "Our DFT code, r²SCAN single point with band energies (14 atoms, 196 k-points, bands at 4 k-points): 6 s on 4 vCPUs (AMD EPYC 9R45).", "Our DFT code, r²SCAN DFPT Γ-point phonons, permittivity and Born charges with their ground state (14 atoms, 4×4×4 k-mesh, further k-points of its own for the field's response): 20 s on 16 vCPUs (AMD EPYC).", "pydefect, finite-size charge corrections, 47 runs: 1 to 4 s each on 4 vCPUs, summing to 1.8 min.", "Its runs, timed or not, include those on the perfect crystal, and the semilocal search for the defect's structures."]}}